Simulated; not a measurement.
{"formula": "Hf3PtN", "space_group": "Cmcm", "property": "relaxed structure and formation energy", "method": {"name": "r²SCAN", "program": "dft", "known_error": "On compounds other than oxides and halides in our tests, it missed measured formation enthalpies by 0.06 eV per atom and volumes by 1.6% on average. Its competing phases and elements may have used any of our builds. Put on one zero, their energies agreed within 0.13 meV per atom in nine of ten, but about one magnetic run in fifty ended in another state."}, "notes": ["A learned potential took the relaxation's first steps, and DFT finished it. No distortion of lower symmetry was looked for, except any that an order of spins or orbitals brings, so the crystal may be unstable against one.", "The values with spin–orbit coupling rest on a further run, with no atom moved. All the others leave it out.", "The hull is built from a list of measured and predicted phases of these elements, in the same method. Most of those were relaxed by a learned potential and then loosely by DFT, which in a few left the potential's cell as it was.", "In our tests the cohesive energies of 22 transition metals missed by 0.4 eV per atom on average, and a compound carries its elements' errors in proportion.", "The states at the Fermi level are averaged over about 0.1 eV.", "A label such as Hf1 counts that element's sites, in the structure's order.", "The formation energy is relative to hcp Hf, fcc Pt and N₂ molecules.", "Our list of phases has no other structure of this formula, so none was compared."], "values": {"formation_energy_eV_per_atom": -1.367, "energy_above_hull_meV_per_atom": 0, "cohesive_energy_eV_per_atom": 7.28, "band_gap_eV": 0.0, "states_at_fermi_level_per_eV_per_atom": 0.43, "unenhanced_sommerfeld_coefficient_mJ_per_K2_per_mol_of_atoms": 1.0, "density_g_per_cm3": 15.0, "volume_Å3_per_atom": 16.48, "magnetic_order": "none", "formation_energy_with_spin_orbit_eV_per_atom": -1.37, "band_gap_with_spin_orbit_eV": 0.0, "states_at_fermi_level_with_spin_orbit_per_eV_per_atom": 0.42, "dimensions_of_bonding": 3, "is_polar": false, "nearest_neighbours_Å": {"Hf–N": 2.27, "Hf–Pt": 2.75}, "neighbours": {"Hf1": "2 N at 2.28 Å (150° apart), 2 Pt at 2.78 Å and 10 Hf (4 at 3.15, 4 at 3.27 and 2 at 3.31 Å)", "Hf2": "2 N at 2.27 Å (94° apart), 3 Pt (2 at 2.75 and 1 at 3.00 Å) and 10 Hf at 3.10 to 3.43 Å", "Pt": "8 Hf (4 at 2.75, 2 at 2.78 and 2 at 3.00 Å)", "N": "6 Hf (4 at 2.27 and 2 at 2.28 Å) [NHf₆ octahedron, angles 86 to 94°]"}, "shortest_distances_of_other_pairs_Å": {"Pt–Pt": 3.31}, "lowest_mixture_of_other_formulas": [{"formula": "Hf4Pt2N", "space_group": "Fd-3m", "share_of_atoms": 0.7, "formation_energy_eV_per_atom": -1.35, "structure_is_by_analogy": true}, {"formula": "Hf3N2", "space_group": "R-3m", "share_of_atoms": 0.167, "formation_energy_eV_per_atom": -1.608, "structure_is_from": "the Materials Project"}, {"formula": "Hf3N", "space_group": "P6_322", "share_of_atoms": 0.133, "formation_energy_eV_per_atom": -1.051, "structure_is_from": "Alexandria"}], "energy_above_that_mixture_meV_per_atom": -13}, "structure": {"cell": {"a": 3.313, "b": 11.316, "c": 8.791}, "sites": [["Hf", "4c", 0, 0.0522, 0.25], ["Hf", "8f", 0, 0.3699, 0.0548], ["Pt", "4c", 0, 0.749, 0.25], ["N", "4a", 0, 0, 0]], "relaxed_in": "r²SCAN", "before_relaxation": {"source": "a calculated one from the Alexandria database", "space_group": "Cmcm", "cell": {"a": 3.321, "b": 11.34, "c": 8.834}, "sites": [["Hf", "4c", 0, 0.0513, 0.25], ["Hf", "8f", 0, 0.37, 0.0532], ["Pt", "4c", 0, 0.7493, 0.25], ["N", "4a", 0, 0, 0]]}}, "notes_on_the_results": {"notes": ["The relaxed crystal is itself among the listed phases, one from Alexandria.", "No lower state came from starting with parallel spins."]}, "run_times": {"relaxation_and_ground_state": ["The learned potential PET-MAD, first guess at the structure, which DFT may not use (10 atoms): 19 s on 4 vCPUs (AMD EPYC).", "r²SCAN single point, 4 runs (10 atoms): from 9 s (192 k-points, light settings) to 33 s (600 k-points) on 4 vCPUs (Intel Xeon 6975P-C), summing to 86 s.", "r²SCAN single point (10 atoms, 192 k-points, spin-polarised, light settings): 3 s on one H100 GPU.", "r²SCAN relaxation (10 atoms, 288 k-points, 6 steps): 39 s on 4 vCPUs (Intel Xeon 6975P-C).", "r²SCAN single point with band energies (10 atoms, 288 k-points, bands at 238 k-points): 32 s on 4 vCPUs (AMD EPYC 9R45).", "r²SCAN single point with density of states (10 atoms, 108 k-points, 864-point k-mesh for the density of states): 19 s on 4 vCPUs (AMD EPYC 9R45).", "r²SCAN+SOC single point with density of states (10 atoms, 108 k-points, 864-point k-mesh for the density of states): 2.2 min on 16 vCPUs (AMD EPYC).", "Together these used 48 vCPU-minutes and 3 s of an H100."]}}